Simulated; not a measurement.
{"formula": "WOF3", "space_group": "P2_12_12_1", "property": "effective masses", "method": {"name": "r²SCAN+U without spin–orbit coupling or phonons, as the bare bands' conductivity masses, averaged over each edge's carriers at 300 K", "program": "The DFT code and BoltzTraP2 26.3.1"}, "notes": ["A carrier's mass is the harmonic mean over directions.", "The distance to the next band is the least at one k-point, among the states within 0.1 eV of the edge.", "Spin–orbit coupling on its heavy atoms can change the masses markedly.", "The moments are held in their order, which a real crystal may have lost at 300 K. Another order, even of nearly the same energy, can halve or double a heavy mass.", "Values are capped at 50 mₑ. A heavier mass is only rough, and the interpolation's noise can make it far too light.", "These masses can depend strongly on the U, and with the same U two codes differed by a quarter in one of our tests. Real carriers in such a crystal may hop as small polarons, which are left out.", "Coordinates of k are in the reciprocal axes of the conventional cell.", "The remaining notes are on the crystal's structure and ground state.", "The gap in r²SCAN+U may be too narrow, but a U on Mo or W can also open a gap in a crystal that is really a metal.", "The magnetic orders were compared without spin–orbit coupling, which is strong on W, and can change which is lowest.", "r²SCAN+U can choose the wrong magnetic order, or give one to a crystal that really has none.", "A U can give moments to a compound with one d electron that really has none, as it does the metal SrVO₃, and VO₂, whose ions really pair."], "caution": "Some of these results are doubtful; see the notes after them.", "values": {"electron_mass_mₑ": 1.4, "electron_masses_by_direction_mₑ": {"along b": 0.46, "along a": "over 50", "along c": "over 50"}, "electron_density_of_states_mass_mₑ": 7.0, "effective_density_of_conduction_states_at_300_K_per_cm3": 4.6e+20, "conduction_bottom_at": "zone-boundary point k = (0, 0, 0.5)", "distance_to_the_next_conduction_band_of_its_spin_eV": 0.61, "hole_mass_mₑ": 21, "hole_masses_by_direction_mₑ": {"along b": 14, "along a": 15, "along c": "over 50"}, "hole_density_of_states_mass_mₑ": 13, "effective_density_of_valence_states_at_300_K_per_cm3": 1.1e+21, "valence_top_at": "zone-boundary point k = (0, 0, 0.5)", "distance_to_the_next_valence_band_of_its_spin_eV": 0.0}, "structure": {"cell": {"a": 5.103, "b": 5.556, "c": 9.226}, "sites": [["W", "4a", 0.1521, 0.1273, 0.1424], ["O", "4a", 0.0152, 0.3785, 0.2418], ["F", "4a", 0.0287, 0.898, 0.7407], ["F", "4a", 0.1714, 0.6447, 0.4978], ["F", "4a", 0.2606, 0.8948, 0.0098]], "relaxed_in": "r²SCAN+U (U = 3 eV on W)", "starting_structure": "a calculated one from the Alexandria database"}, "ground_state": {"method": "r²SCAN+U", "program": "dft", "energy_above_hull_meV_per_atom": 0, "magnetic_order": "antiferromagnetic"}, "notes_on_the_results": {"notes": ["Electrons, whose edge lies at the zone-boundary point k = (0, 0, 0.5): 0.46 mₑ along b, 150 along a and 310 along c, with a harmonic mean of 1.38. Their density-of-states mass, with all bands and valleys, is 6.96 mₑ. At the edge's own wavevector, the next band of its spin lies 0.64 eV higher. Among the states within 0.1 eV of the edge, that vertical distance falls to about 0.61 eV.", "Holes, whose edge lies at the zone-boundary point k = (0, 0, 0.5): 13.8 mₑ along b, 15.4 along a and 130 along c, with a harmonic mean of 20.7. Their density-of-states mass, with all bands and valleys, is 12.6 mₑ. At the edge's own wavevector, the next band of its spin lies 0.21 eV lower. Among the states within 0.1 eV of the edge, that vertical distance falls to zero."], "on_the_method": {"known_error": "We have no test on magnets or on bands as narrow as its holes', whose masses depend strongly on the functional and the U, and whose real carriers often hop as small polarons."}}, "run_times": {"this_property": ["r²SCAN+U single point with band energies, 6 runs (20 atoms, 168 k-points, spin-polarised): from 22 s (bands at 1 k-point) to 91 s (bands at 251 k-points) on 16 vCPUs (AMD EPYC), summing to 6.4 min.", "BoltzTraP2, band interpolation and Boltzmann transport (20 atoms, 6 bands, 566 irreducible k-points): 5 s on 4 vCPUs (AMD EPYC).", "Together these used 1.7 vCPU-hours."]}}